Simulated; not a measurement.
{"formula": "Ba2MgBi2", "space_group": "Cmc2_1", "property": "surface energy and band edges", "of": {"face": "(0 0 1)", "terminations": ["Ba, with Ba at 1.49 Å and Bi at 1.77 Å beneath it as cut", "Mg, with Bi at 0.68 Å beneath it as cut"]}, "method": {"name": "r²SCAN+rVV10 on a slab", "program": "dft"}, "notes": ["The cut breaks 6.4 Ba–Bi (3.50 to 3.58 Å) and 2.1 Mg–Bi (3.08 Å) bonds per nm², besides 4.3 Ba–Mg (3.64 Å) and 2.1 Ba–Ba (4.25 Å) contacts, for the two new faces together.", "The slab's two sides differ, so its energy and stress are their means, and any pair of numbers is in the order of the terminations.", "The slab is bare and stoichiometric. A learned potential (PET-OMat) chose its cut.", "The values leave out spin–orbit coupling.", "The remaining notes are on the crystal's structure and ground state.", "The ground state's two gaps alone don't show whether spin–orbit coupling has inverted the bands.", "Without spin–orbit coupling, the gap in r²SCAN+rVV10 of a compound of Pb, Bi or Po can be far wider than the real one, as it is in PbTe and Bi₂Te₃.", "With spin–orbit coupling a gap in r²SCAN+rVV10 is usually too narrow, unless the bands are inverted, so it needn't be nearer the real one than the gap without."], "caution": "Some of these results are doubtful; see the notes after them.", "structure": {"cell": {"a": 4.996, "b": 18.659, "c": 8.538}, "sites": [["Ba", "4a", 0, 0.0325, 0], ["Ba", "4a", 0, 0.205, 0.3254], ["Mg", "4a", 0, 0.4076, 0.148], ["Bi", "4a", 0, 0.1686, 0.7278], ["Bi", "4a", 0, 0.4372, 0.7929]], "relaxed_in": "r²SCAN+rVV10", "starting_structure": "a calculated one from the Open Quantum Materials Database", "slab": {"atoms": 30, "thickness_A": 25.6, "surface_cell": {"a": 5.0, "b": 9.66, "gamma": 105.0}}}, "values": {"mean_surface_energy_J_per_m2": null, "ionisation_energy_eV": null, "electron_affinity_eV": null}, "ground_state": {"method": "r²SCAN+rVV10", "program": "dft", "energy_above_hull_meV_per_atom": 0, "magnetic_order": "none"}, "notes_on_the_results": {"notes": ["As cut, the slab seems to have an electric field inside, from a polar cut or from charge that passes between its sides, and it wasn't relaxed. Another termination of this face needn't have one. Such a field tilts a slab's levels, and makes its energy depend on its thickness. So its figures are unreliable, and none is given as a value."], "on_the_method": {"known_error": "None applies, since it gives no value."}}, "run_times": {"this_property": ["The learned potential PET-OMat, first guess at the structure, which DFT may not use (10 atoms): 13 s on 4 vCPUs (AMD EPYC).", "The learned potential PET-OMat, screening and relaxations of candidate slabs, 5 runs (at most 128 atoms): from 30 s (1 face) to 3.9 min (13 faces) on 16 vCPUs (AMD EPYC), summing to 7.2 min.", "r²SCAN+rVV10 relaxation in a fixed cell, 6 runs (cell with vacuum): from 23 s (20 atoms, 15 k-points, 4 steps) to 2.8 min (60 atoms, 6 k-points, 6 steps) on 16 vCPUs (AMD EPYC), summing to 8.1 min.", "r²SCAN+rVV10 single point, 23 runs: from 15 s (20 atoms, 36 k-points) to 4.8 min (60 atoms, 30 k-points, cell with vacuum) on 16 vCPUs (AMD EPYC), summing to 28 min.", "r²SCAN+rVV10 single point, 4 runs: from 20 s (20 atoms, 8 k-points, cell with vacuum) to 34 s (10 atoms, 96 k-points) on 4 vCPUs (AMD EPYC), summing to 1.8 min.", "r²SCAN+rVV10 single point with band energies, 3 runs (cell with vacuum): from 59 s (30 atoms, 24 k-points, bands at 22 k-points) to 3.5 min (80 atoms, 8 k-points, bands at 10 k-points) on 16 vCPUs (AMD EPYC), summing to 8.0 min.", "r²SCAN+rVV10 single point with band energies (10 atoms, 48 k-points, bands at 1 k-point): 14 s on 4 vCPUs (AMD EPYC).", "HSE06 single point with band energies (10 atoms, 48 k-points, bands at 2 k-points): 40 s on 32 vCPUs (AMD EPYC).", "HSE06 single point, 3 runs (cell with vacuum): from 52 s (20 atoms, 8 k-points) to 3.4 min (40 atoms, 4 k-points) on 16 vCPUs (AMD EPYC), summing to 5.9 min.", "Together these used 16 vCPU-hours.", "These runs were for 6 cuts of its faces together."]}}